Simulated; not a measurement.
{"formula": "FePt2Sn4", "space_group": "R-3m", "property": "Mössbauer parameters", "of": {"nucleus": "119Sn"}, "method": {"name": "r²SCAN", "program": "dft", "known_error": "In our tests its isomer shifts missed 27 measured ones by 0.12 mm/s on average, and its splittings were typically a quarter off, and too large for tin(II)."}, "notes": ["The parameters are for atoms at rest. Velocities are for the γ ray of 23.87 keV. The splitting has the sign of eQVzz, for the excited level's tabulated quadrupole moment Q of −132 mb (Stone, IAEA, INDC(NDS)-0833, 2021). A site's number counts its element's sites in the structure's order.", "The hyperfine field rests on the calculated magnetic order, leaves out its orbital and dipolar parts, and isn't given as a value. At Sb in Pd₂MnSb it was 15% too large (Phys. Rev. C 13, OSTI 7362589).", "The isomer shift is against CaSnO₃ or SnO₂, from the density at the nucleus by a straight line that is fitted to the measured shifts of 27 sites. How well it ranks similar crystals hasn't been tested.", "Spin–orbit coupling is left out, which can move the gradients at and beside Pt and Sn. In our tests it moved some heavy elements' by next to nothing, and Bi's in Bi₂Se₃ by over half.", "The gradients are those of the magnetic state, whose order, uneven filling of the orbitals or slight distortion can give a site a gradient or an asymmetry that the structure's symmetry forbids.", "The remaining notes are on the crystal's structure and ground state.", "r²SCAN puts the magnetic metals Cr, Fe and Co too low in energy beside many of their compounds, so one that has been made can seem unstable, most of all where that element is among its competing phases.", "r²SCAN can give a metal moments that are too large, or that the real one lacks, and can choose the wrong order."], "caution": "The crystal's structure or ground state is in some doubt; see the notes after the results.", "structure": {"cell": {"a": 4.325, "c": 27.168}, "sites": [["Fe", "3a", 0, 0, 0], ["Pt", "6c", 0, 0, 0.0949], ["Sn", "6c", 0, 0, 0.2011], ["Sn", "6c", 0, 0, 0.3791]], "relaxed_in": "r²SCAN", "starting_structure": "a calculated one from the Alexandria database"}, "values": {"sites": {"Sn1": {"isomer_shift_mm_per_s": 1.9, "quadrupole_splitting_mm_per_s": -0.52, "Vzz_1e21_V_per_m2": 6.22, "asymmetry": 0.08, "Vzz_axis": "along c (towards a neighbouring Pt)", "contact_hyperfine_field_T": null}, "Sn2": {"isomer_shift_mm_per_s": 1.92, "quadrupole_splitting_mm_per_s": -0.85, "Vzz_1e21_V_per_m2": 10.2, "asymmetry": 0.05, "Vzz_axis": "along c", "contact_hyperfine_field_T": null}}, "mean_isomer_shift_mm_per_s": 1.91}, "ground_state": {"method": "r²SCAN", "program": "dft", "energy_above_hull_meV_per_atom": 51, "magnetic_order": "antiferromagnetic"}, "notes_on_the_results": {"notes": ["At Sn1 the calculation gives a contact hyperfine field of size 8.9 T.", "At Sn2 the calculation gives a contact hyperfine field of size 3.7 T.", "By Löwdin's projections, Sn1's valence shell holds 1.45 s and 2.54 p electrons, of which the p orbital along the axis of Vzz holds 0.82 electrons, and the two across it 0.86 each on average; Sn2's valence shell holds 1.54 s and 2.76 p electrons, of which the p orbital along the axis of Vzz holds 0.84 electrons, and the two across it 0.96 each on average. These counts move charge from anions to cations, so they compare only between sites with like neighbours, and to about 0.03 electron. In our tests an imbalance of under 0.2 electron followed the gradient poorly. In a few test crystals an s electron was worth about +3.6 mm/s of shift, and a p electron −0.4.", "The remaining notes are on the crystal's structure and ground state.", "In its magnetic order, a distortion strains the crystal by up to 0.3% and shifts atoms by up to 0.01 Å, which is averaged out in the structure that is given."]}, "run_times": {"this_property": ["r²SCAN single point with electric field gradients, 2 runs (14 atoms, spin-polarised): 51 s (360 k-points) and 88 s (756 k-points) on 16 vCPUs.", "r²SCAN single point (14 atoms, 400 k-points, spin-polarised): 56 s on 16 vCPUs (AMD EPYC).", "Together these used 52 vCPU-minutes."]}}